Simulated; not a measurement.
{"formula": "Li2EuGeS4", "space_group": "I-42m", "property": "relaxed structure and ground state", "method": {"name": "PBE", "program": "dft", "in_general": "The crystal is relaxed with density functional theory in a plane-wave PAW code, using PBE, a GGA functional, with spin. DFT starts from a learned potential's guess (PET-MAD or PET-OMat) where that lies near the starting structure, and from the starting structure too where the guess goes far. A few collinear magnetic orders are tried wherever a moment survives, and the relaxation keeps the starting symmetry unless such an order lowers it. All this is at 0 K, for perfectly ordered crystals, without zero-point energy, spin–orbit coupling, a Hubbard U or long-range dispersion forces."}, "caution": "Some of these results are doubtful; see the notes after them.", "values": {"volume_Å3_per_atom": 20.78, "density_g_per_cm3": 3.66, "formation_energy_eV_per_atom": -1.24, "band_gap_eV": 0.16, "least_direct_gap_eV": 0.19, "magnetic_order": "antiferromagnetic", "net_spin_moment_μB_per_formula_unit": 0.0, "largest_atomic_spin_moment_μB": 6.82}, "structure": {"cell": {"a": 6.554, "c": 7.741}, "sites": [["Li", "4d", 0, 0.5, 0.25], ["Eu", "2a", 0, 0, 0], ["Ge", "2b", 0, 0, 0.5], ["S", "8i", 0.1987, 0.1987, 0.3342]], "relaxed_in": "PBE", "starting_structure": "a measured one from the Crystallography Open Database", "before_relaxation": {"space_group": "I-42m", "cell": {"a": 6.545, "c": 7.696}, "sites": [["Li", "4d", 0, 0.5, 0.25], ["Eu", "2a", 0, 0, 0], ["Ge", "2b", 0, 0, 0.5], ["S", "8i", 0.1964, 0.1964, 0.3364]]}}, "measured": ["Measured at an unlisted temperature: a = 6.545 Å and c = 7.696 Å (Aitken et al., Chemistry of Materials, 2001; COD 4000111). The relaxed volume is 0.9% larger. In the measured cell, the relaxed fractional coordinates put every atom within 0.03 Å of its measured place."], "notes_on_the_results": {"notes": ["Relaxed Li₂EuGeS₄: space group I-42m, 8 atoms in the primitive cell, 20.78 Å³ per atom, 3.66 g/cm³", "Neighbours: Li has 4 S at 2.45 Å [LiS₄, with angles of 94 and 149°]. Eu has 8 S (4 at 3.07 and 4 at 3.18 Å) [EuS₈ triangular dodecahedron]. Ge has 4 S at 2.24 Å [GeS₄ tetrahedron]. S has 1 Ge at 2.24 Å, 2 Li at 2.45 Å and 2 Eu at 3.07 and 3.18 Å. The shortest Li–Eu distance is 3.81 Å, Li–Ge 3.81 Å, Li–Li 3.87 Å and Eu–Ge 3.87 Å.", "Formation energy: −1.240 eV per atom, from bcc Li (space group Im-3m), bcc Eu (space group Im-3m, antiferromagnetic in PBE), Ge (space group Fd-3m) and orthorhombic S₈ (space group Fddd).", "Magnetism: undecided, since the lowest states are too close to rank with confidence. One has a net moment of 7.0 μB per formula unit, and the results here are for another, which is antiferromagnetic, with no net moment. Spins are opposed in half of the Eu–Eu pairs at 6.04 Å and in half at 6.55 Å. The spins form alternating (101) layers, 5.0 Å apart. The pairs that S bridges at over 140° are Eu–S–Eu at 6.04 Å (150°), half opposed. The moments within atomic spheres, whose radii are about 0.4 of each atom's shortest bond and so grow with it, are Eu ±6.82 μB.", "This is the lowest state found from four collinear starts. On the structure relaxed from parallel spins, rougher runs with fewer k-points give the states these energies in meV per Eu, by the share of Eu–Eu pairs that are opposed: this order (half at 6.04 Å and half at 6.55 Å), −0.9; half at 6.04 Å and all at 6.55 Å, −0.7; all at 6.04 Å and none at 6.55 Å, −0.2; parallel, 0. With the full k-points, and relaxed only where that promised a gain, this state lies 0.8 meV per Eu below parallel spins. This order promised next to none, so its structure is the one to which the parallel start relaxed.", "Band gap (PBE): 0.16 eV, indirect. The least direct gap is 0.19 eV. That is in the zone of the magnetic cell, which is twice as large as the crystal's primitive cell and folds its bands. But PBE puts europium's filled 4f states too high, so the real gap may be much wider."], "on_the_method": {"caveats": ["The least direct gap is 0.19 eV. That is in the zone of the magnetic cell, which is twice as large as the crystal's primitive cell and folds its bands. But PBE puts europium's filled 4f states too high, so the real gap may be much wider."]}}, "run_times": {"this_calculation": ["The learned potential PET-OMat, first guess at the structure, which DFT may not use (8 atoms): 9 s on 4 vCPUs (Intel Xeon).", "PBE single point, 7 runs (spin-polarised): from 6 s (8 atoms, 192 k-points, light settings) to 23 s (8 atoms, 6×6×6 k-mesh) on 4 vCPUs (AMD EPYC), summing to 78 s.", "PBE single point, 2 runs (16 atoms, spin-polarised): 15 s (108 k-points, light settings) and 39 s (256 k-points) on 16 vCPUs (Intel Xeon).", "PBE relaxation (8 atoms, 5×5×5 k-mesh, spin-polarised, 5 steps): 18 s on 4 vCPUs (AMD EPYC).", "PBE single point with band energies, 2 runs (16 atoms, 256 k-points, spin-polarised): 42 s (bands at 33 k-points) and 73 s (bands at 134 k-points) on 16 vCPUs (Intel Xeon).", "Together these used 52 vCPU-minutes."]}}